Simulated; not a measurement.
{"formula": "BiMn2OsO8", "space_group": "Cmmm", "property": "relaxed structure and formation energy", "method": {"name": "r²SCAN+U (U = 1.7 eV on Mn)", "program": "dft", "known_error": "On oxides and halides with a U in our tests, it missed measured formation enthalpies by 0.03 eV per atom and volumes by 1% on average. Its competing phases and elements may have used any of our builds. Put on one zero, their energies agreed within 0.13 meV per atom in nine of ten, but about one magnetic run in fifty ended in another state."}, "notes": ["A learned potential took the relaxation's first steps, and DFT finished it. No distortion of lower symmetry was looked for, except any that an order of spins or orbitals brings, so the crystal may be unstable against one.", "The hull is built from a list of measured and predicted phases of these elements, in the same method. Most of those were relaxed by a learned potential and then loosely by DFT, which in a few left the potential's cell as it was.", "The energies of the metals with a U, and of O₂, F₂ and Cl₂, each have a shift that is fitted to measured formation enthalpies.", "The states at the Fermi level are averaged over about 0.1 eV.", "A label such as O1 counts that element's sites, in the structure's order.", "Our list of phases has no other structure of this formula, so none was compared.", "The magnetic orders were compared without spin–orbit coupling, which is strong on Os, and can change which is lowest.", "r²SCAN+U can choose the wrong magnetic order, or give one to a crystal that really has none."], "caution": "Some of these results are doubtful; see the notes after them.", "structure": {"cell": {"a": 6.537, "b": 6.464, "c": 6.504}, "sites": [["Bi", "2a", 0, 0, 0], ["Mn", "4l", 0, 0.5, 0.2551], ["Os", "2d", 0, 0, 0.5], ["O", "4g", 0.3199, 0, 0], ["O", "4h", 0.2842, 0, 0.5], ["O", "8n", 0, 0.1999, 0.2756]], "relaxed_in": "r²SCAN+U (U = 1.7 eV on Mn)", "before_relaxation": {"source": "a calculated one from the Alexandria database", "space_group": "Cmmm", "cell": {"a": 6.653, "b": 6.96, "c": 6.478}, "sites": [["Bi", "2a", 0, 0, 0], ["Mn", "4l", 0, 0.5, 0.2538], ["Os", "2d", 0, 0, 0.5], ["O", "4g", 0.3225, 0, 0], ["O", "4h", 0.2847, 0, 0.5], ["O", "8n", 0, 0.188, 0.2815]]}}, "values": {"formation_energy_eV_per_atom": -1.509, "energy_above_hull_meV_per_atom": 94, "band_gap_eV": 0.0, "states_at_fermi_level_per_eV_per_atom": 0.2, "unenhanced_sommerfeld_coefficient_mJ_per_K2_per_mol_of_atoms": 0.46, "density_g_per_cm3": 7.7, "volume_Å3_per_atom": 11.45, "magnetic_order": "antiferromagnetic", "kind_of_order_is_decided_in_this_method": true, "net_moment_μB_per_formula_unit": 0.0, "formation_energy_with_spin_orbit_eV_per_atom": -1.472, "band_gap_with_spin_orbit_eV": 0.0, "states_at_fermi_level_with_spin_orbit_per_eV_per_atom": 0.21, "dimensions_of_bonding": 3, "is_polar": false, "nearest_neighbours_Å": {"Os–O": 1.86, "Mn–O": 1.94, "Bi–O": 2.09}, "neighbours": {"Bi": "6 O (2 at 2.09 and 4 at 2.21 Å) [BiO₆ octahedron, angles 72 to 108°]", "Mn": "6 O (2 at 1.94, 2 at 2.03 and 2 at 2.13 Å) [MnO₆ octahedron, angles 71 to 103°]", "Os": "6 O (2 at 1.86 and 4 at 1.95 Å) [OsO₆ octahedron, angles 83 to 97°]", "O1": "2 Mn at 2.03 Å and 1 Bi at 2.09 Å", "O2": "1 Os at 1.86 Å and 2 Mn at 2.13 Å", "O3": "1 Mn at 1.94 Å, 1 Os at 1.95 Å (Mn–O–Os 135°) and 1 Bi at 2.21 Å"}, "shortest_distances_of_other_pairs_Å": {"Mn–Mn": 3.19, "Bi–Os": 3.25, "Mn–Os": 3.6, "Bi–Mn": 3.63}, "lowest_mixture_of_other_formulas": [{"formula": "BiMn2O5", "space_group": "Pbam", "share_of_atoms": 0.533, "formation_energy_eV_per_atom": -1.814, "structure_is_from": "the Materials Project"}, {"formula": "MnOsO4", "space_group": "P-42_1m", "share_of_atoms": 0.2, "formation_energy_eV_per_atom": -1.559, "structure_is_from": "our own calculations"}, {"formula": "OsO4", "space_group": "C2/c", "share_of_atoms": 0.167, "formation_energy_eV_per_atom": -1.141, "structure_is_from": "the Materials Project"}, {"formula": "BiOsO4", "space_group": "C2/c", "share_of_atoms": 0.1, "formation_energy_eV_per_atom": -1.337, "structure_is_from": "our own calculations"}], "energy_above_that_mixture_meV_per_atom": 94}, "notes_on_the_results": {"notes": ["The values with spin–orbit coupling rest on a further run, with no atom moved and the spins started along c. All the others leave it out. In our tests on four compounds of Pb, formation energies lay 0.12 eV per atom below measured enthalpies on average without the coupling, and 0.03 below with it. The coupling's change in the states at the Fermi level is only rough, above all near a band's edge, since its tetrahedra aren't corrected for the bands' curvature.", "Through its 6 O, Bi shares edges with 2 Os, and corners with 8 Mn. Through its 6 O, Mn shares edges with 2 Mn, and corners with 4 Bi and 4 Os. Through its 6 O, Os shares edges with 2 Bi, and corners with 8 Mn.", "The formation energy is relative to rhombohedral Bi, Mn's fitted energy, hcp Os and O₂'s fitted energy.", "Occupations of the d shells' natural orbitals, out of 1 for each spin, with U = 1.7 eV on Mn: Mn, majority 0.99 × 3, 0.89, 0.65 and minority 0.18, 0.15, 0.07 × 2, 0.04.", "The electrons with a U may settle in several states, and this is the lowest that a search found in this cell.", "The crystal comes out as a metal with its U, which suits insulators: a U favours moments, and an order of charges or orbitals that would open a gap can be missed.", "In r²SCAN+U, opposed spins were also started from a structure in which octahedra of Mn had been given a Jahn–Teller distortion. Of those four starts, the lowest that still had large spins opposed to each other relaxes to a state that is antiferromagnetic, with a gap of about 0.2 eV on its k-mesh, and lies 44 meV per Mn above the ground state. From there, the ground state's own order relaxes to no clearly lower state.", "r²SCAN+U can leave a compound of trivalent Mn without a gap, and in another magnetic order, where the real one is an insulating antiferromagnet."]}, "run_times": {"relaxation_and_ground_state": ["The learned potential PET-OMat, first guess at the structure, which DFT may not use (12 atoms): 6 s on 4 vCPUs (AMD EPYC).", "r²SCAN+U single point, 17 runs (spin-polarised): from 9 s (12 atoms, 72 k-points) to 42 s (12 atoms, 192 k-points, light settings) on 4 vCPUs, summing to 5.0 min.", "r²SCAN+U single point, 16 runs (spin-polarised): from 6 s (24 atoms, 96 k-points, light settings) to 37 s (24 atoms, 128 k-points, light settings) on 16 vCPUs (Intel Xeon), summing to 4.2 min.", "r²SCAN+U search for the lowest filling of the orbitals, 2 runs (3×3×3 k-mesh, spin-polarised, light settings): 12 s (12 atoms) and 35 s (24 atoms) on 4 vCPUs (Intel Xeon).", "r²SCAN+U relaxation, 5 runs (spin-polarised): from 28 s (24 atoms, 128 k-points, 2 steps) to 51 s (24 atoms, 320 k-points, 6 steps) on 16 vCPUs (Intel Xeon), summing to 3.6 min.", "r²SCAN+U single point, 2 runs (24 atoms, 96 k-points, spin-polarised, light settings): 19 to 24 s each on 16 vCPUs (Intel Xeon).", "r²SCAN+U single point (12 atoms, 192 k-points, spin-polarised, light settings): 29 s on 4 vCPUs (Intel Xeon).", "r²SCAN+U single point with band energies (24 atoms, 320 k-points, bands at 158 k-points, spin-polarised): 39 s on 16 vCPUs (Intel Xeon).", "r²SCAN+U single point with density of states (24 atoms, 5×5×5 k-mesh, 10×10×10 k-mesh for the density of states, spin-polarised): 46 s on 16 vCPUs (Intel Xeon).", "r²SCAN+U+SOC single point with density of states (24 atoms, 5×5×5 k-mesh, 10×10×10 k-mesh for the density of states): 2.1 min on 16 vCPUs (Intel Xeon).", "r²SCAN+U single point, 8 runs (spin-polarised): from 12 s (12 atoms, 192 k-points, light settings) to 46 s (24 atoms, 5×5×5 k-mesh, light settings) on 16 vCPUs (Intel Xeon), summing to 3.6 min.", "r²SCAN+U relaxation, 4 runs (24 atoms, spin-polarised): from 40 s (128 k-points, 14 steps) to 2.2 min (128 k-points, 2 steps) on 16 vCPUs (Intel Xeon), summing to 5.5 min.", "Together these used 6.1 vCPU-hours."]}}